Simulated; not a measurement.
{"formula": "SiB6", "space_group": "Pm-3m", "property": "relaxed structure and ground state", "method": {"name": "optB88-vdW", "program": "VASP 6.6.1", "in_general": "The crystal is relaxed with density functional theory in VASP, a plane-wave PAW code, using optB88-vdW, a nonlocal van der Waals functional, with spin. DFT starts from a learned potential's guess (PET-MAD or PET-OMat) where that lies near the starting structure, and from the starting structure too where the guess goes far. A few collinear magnetic orders are tried wherever a moment survives, and the relaxation keeps the starting symmetry unless such an order lowers it. All this is at 0 K, for perfectly ordered crystals, without zero-point energy, spin–orbit coupling or a Hubbard U. VASP gives the energies, forces and stresses, and our own optimiser moves the atoms and the cell, with the stress corrected for the finite cutoff."}, "caution": "Some of these results are doubtful; see the notes after them.", "values": {"volume_Å3_per_atom": 10.13, "density_g_per_cm3": 2.18, "formation_energy_eV_per_atom": 0.426, "band_gap_eV": 0.0, "magnetic_order": "none"}, "structure": {"cell": {"a": 4.139}, "sites": [["Si", "1a", 0, 0, 0], ["B", "6f", 0.1999, 0.5, 0.5]], "relaxed_in": "optB88-vdW", "starting_structure": "a calculated one from the Materials Project", "before_relaxation": {"space_group": "Pm-3m", "cell": {"a": 4.134}, "sites": [["Si", "1a", 0, 0, 0], ["B", "6f", 0.2, 0.5, 0.5]]}}, "notes_on_the_results": {"notes": ["Relaxed SiB₆: space group Pm-3m, 7 atoms in the primitive cell, 10.13 Å³ per atom, 2.18 g/cm³", "Neighbours: Si has 24 B at 3.04 Å. B has 5 B (1 at 1.65 and 4 at 1.76 Å).", "Formation energy: 0.426 eV per atom, from Si (space group Fd-3m) and α-rhombohedral B (space group R-3m).", "Magnetism: no moments survive from a start with parallel spins.", "Band gap (optB88-vdW): none, or under 0.05 eV, as the valence and conduction bands touch or nearly do. They are at most 0.03 eV apart, and the search goes no further. The density of states at the Fermi level, averaged over about 0.1 eV, is 0.02 per eV per atom."], "on_the_method": {"caveats": ["This cubic structure comes from an early report, and calculations find it mechanically unstable. Real SiB₆ is a far larger, disordered orthorhombic crystal."]}}, "run_times": {"this_calculation": ["The learned potential PET-MAD, first guess at the structure, which DFT may not use (7 atoms): 17 s on 4 vCPUs (AMD EPYC).", "VASP, optB88-vdW single point (7 atoms, 54 k-points, spin-polarised, light settings): 11 s on 16 vCPUs (AMD EPYC).", "The learned potential PET-OMat, finite-difference Hessian to precondition DFT's relaxation, 3 runs (7 atoms): 10 to 13 s each on 4 vCPUs (AMD EPYC), summing to 34 s.", "VASP, optB88-vdW relaxation, 3 runs (7 atoms, 3 steps): from 27 s (128 k-points) to 34 s (7×7×7 k-mesh) on 16 vCPUs (AMD EPYC), summing to 94 s.", "VASP, optB88-vdW single point with band energies (7 atoms, 686 k-points, bands at 302 k-points): 50 s on 16 vCPUs (AMD EPYC).", "Together these used 45 vCPU-minutes."]}}